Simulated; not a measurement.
{"material": "CoAl(110) on ZrO₂(−111) (baddeleyite structure)", "family": "metal films on oxides and halides", "design": {"metal": "CoAl(110)", "substrate": "ZrO2(-111)"}, "interface": "CoAl(110) on ZrO₂(−111) (baddeleyite structure)", "metal_structure": "caesium chloride", "model": "A clean film on a clean face, at 0 K. It is strained to a common cell with at least six of its atoms to a layer, and never to a smaller one or a multiple of that, even where the two lattices match, so it usually meets the face at many different sites. The work of adhesion is the work to part them, or twice the metal's surface energy if that is less. The contact angle follows from it by the Young–Dupré equation.", "method": "r²SCAN+rVV10 with PAW at 450 eV, in the DFT code. The learned potential PET-MAD searched for the face's reconstruction and the film's placing, and DFT relaxed the lowest that it found, with the ceramic's lower half held and the film's outer layers rigid. There is no dipole correction. Each material's crystal and surface energy, and an insulator's band edges, were calculated once beforehand, and aren't among this design's timed runs.", "check_against_measurements": {"summary": "The work of adhesion was compared with published wetting, mostly read at second hand (Harding 1970, Ogino 1973, Li 1992, Gladkikh 2015, and others). Nearly all is of liquid drops, whose works were divided by 0.78, the median ratio of the liquids' measured tensions to the calculated surface energies. On 46 pairs, changes were 0.73 J/m² off, against 0.84 for predicting none, but changes of substrate alone were no better than predicting none, and Fe, Co and Ni on silica came out about 1 J/m² too low. So the least change is supported only for a change of metal. A single contact angle, fitted to all pairs, does better, at 0.60. Pairs that reacted in the laboratory were left out, though some are allowed here, such as Ti on MgO. The angle was not scored, and the height and the barrier are unchecked. Three pairs that were found later, on Y₂O₃ and BaTiO₃, were missed by 0.4 to 0.6 J/m², and leave those figures nearly as they are. Only 16 of the listed crystals were compared, so the rest are unchecked, as are films of Sb, Bi and compounds.", "properties": {"work of adhesion": {"bar": "missed, with an error in a change of 0.73 J/m² where at most 0.45 was allowed, and 73% of signs right where 80% were needed", "least_change_taken_as_resolved": "0.8 J/m²"}}, "failed": {"a work of adhesion's change between two substrates": "an error in a change of 0.68 J/m², against a bar of 0.45 and 0.60 for predicting no change"}}, "warnings": ["The film is perfectly ordered, and none of its elements is let gather at a face. Its contact angle is only formal."], "work_of_adhesion_J_per_m2": 1.2, "work_to_part_J_per_m2": 1.2, "work_to_part_before_sides_relax_J_per_m2": 2.12, "work_to_part_by_PET_MAD_J_per_m2": 0.84, "given_back_as_sides_relax_J_per_m2": {"film": 0.3, "ceramic": 0.61}, "contact_angle_degrees": 123, "metal_surface_energy_J_per_m2": 2.67, "ceramic_surface_energy_mean_of_both_faces_J_per_m2": 1.38, "first_layer_above_highest_ceramic_atom_angstrom": 1.37, "first_layer_to_nearest_ceramic_atom": {"Al–O": {"least_angstrom": 1.79, "mean_angstrom": 2.37, "film_atoms": 12, "film_atoms_near_the_least": 7, "near_means_within_angstrom": 0.35}, "Al–Zr": {"least_angstrom": 2.83, "mean_angstrom": 3.09, "film_atoms": 12, "film_atoms_near_the_least": 8, "near_means_within_angstrom": 0.35}, "Co–O": {"least_angstrom": 1.87, "mean_angstrom": 2.36, "film_atoms": 12, "film_atoms_near_the_least": 7, "near_means_within_angstrom": 0.35}, "Co–Zr": {"least_angstrom": 2.62, "mean_angstrom": 3.03, "film_atoms": 12, "film_atoms_near_the_least": 7, "near_means_within_angstrom": 0.35}}, "in_the_top_angstrom_of_a_cell_of_the_bare_face": "4 O and 1 Zr", "area_angstrom2": 133.0, "film_principal_strains": [0.0389, -0.0496], "angle_as_laid_between_film_shortest_in_plane_bond_and_face_shortest_repeat_degrees": 0.0, "k_mesh": [3, 3, 1], "electron_barrier_with_HSE06_edges_eV": 1.46, "ceramic_HSE06_gap_on_its_mesh_eV": 5.23, "barrier_range_over_the_middle_atoms_eV": 0.89, "barrier_definition": "The bulk's HSE06 conduction edge, lined up on the electrostatic potential at the slab's middle atoms, less the slab's r²SCAN+rVV10 Fermi level. The range is the span of those atoms' line-ups. That span is between single sites of a thin, relaxed slab, and isn't the mean's error. In 173 test designs the innermost atoms alone moved the mean by at most about 0.25 eV.", "bulk_HSE06_and_r2SCAN_edges_seconds_on_16_CPUs": 103, "crystals": ["ZrO₂ is indexed in P21/c, with a = 5.131 Å, b = 5.232 Å, c = 5.290 Å, β = 99.2°, as DFT relaxed it.", "CoAl is indexed in Pm-3m, with a = 2.818 Å, as DFT relaxed it. It started from the Materials Project's entry mp-284, which PET-MAD relaxed first."], "structure_relaxed_by_PET_MAD": {"cell_angstrom": [[10.009, 6.566, 0.0], [-10.254, 6.566, 0.0], [0.0, 0.0, 27.363]], "elements": ["O", "O", "O", "O", "O", "O", "O", "O", "O", "Zr", "Zr", "Zr", "O", "O", "O", "Zr", "Zr", "Zr", "Zr", "Zr", "Zr", "O", "O", "O", "Zr", "Zr", "Zr", "O", "O", "O", "O", "O", "O", "O", "O", "O", "O", "O", "O", "O", "O", "O", "O", "O", "O", "Zr", "Zr", "Zr", "O", "O", "O", "Zr", "Zr", "Zr", "Zr", "Zr", "Zr", "O", "O", "O", "Zr", "Zr", "Zr", "O", "O", "O", "O", "O", "O", "O", "O", "O", "O", "O", "O", "O", "O", "O", "O", "O", "O", "Zr", "Zr", "Zr", "O", "O", "O", "Zr", "Zr", "Zr", "Zr", "Zr", "Zr", "O", "O", "O", "Zr", "Zr", "Zr", "O", "O", "O", "O", "O", "O", "O", "O", "O", "Al", "Al", "Al", "Al", "Al", "Al", "Al", "Al", "Al", "Al", "Al", "Al", "Co", "Co", "Co", "Co", "Co", "Co", "Co", "Co", "Co", "Co", "Co", "Co", "Al", "Al", "Al", "Al", "Al", "Al", "Al", "Al", "Al", "Al", "Al", "Al", "Co", "Co", "Co", "Co", "Co", "Co", "Co", "Co", "Co", "Co", "Co", "Co", "Al", "Al", "Al", "Al", "Al", "Al", "Al", "Al", "Al", "Al", "Al", "Al", "Co", "Co", "Co", "Co", "Co", "Co", "Co", "Co", "Co", "Co", "Co", "Co", "Al", "Al", "Al", "Al", "Al", "Al", "Al", "Al", "Al", "Al", "Al", "Al", "Co", "Co", "Co", "Co", "Co", "Co", "Co", "Co", "Co", "Co", "Co", "Co"], "positions_angstrom": [[-1.772, 8.137, 5.5], [1.728, 1.572, 5.5], [4.982, 8.137, 5.5], [1.202, 9.013, 5.938], [-5.552, 9.013, 5.938], [-2.052, 2.448, 5.938], [-0.276, 12.367, 6.017], [3.224, 5.801, 6.017], [-3.531, 5.801, 6.017], [3.211, 8.064, 6.373], [-3.543, 8.064, 6.373], [-0.044, 1.498, 6.373], [3.368, 10.199, 6.358], [-3.386, 10.199, 6.358], [0.113, 3.634, 6.358], [1.355, 10.973, 6.643], [4.855, 4.407, 6.643], [-1.899, 4.407, 6.643], [-5.319, 5.115, 6.913], [-2.064, 11.681, 6.913], [1.436, 5.115, 6.913], [-7.284, 6.0, 6.698], [6.225, 6.0, 6.698], [-0.53, 6.0, 6.698], [-0.401, 8.067, 6.938], [-7.156, 8.067, 6.938], [6.354, 8.067, 6.938], [-0.604, 10.236, 7.44], [2.896, 3.671, 7.44], [-3.859, 3.671, 7.44], [1.6, 7.091, 7.634], [-5.155, 7.091, 7.634], [8.354, 7.091, 7.634], [-2.37, 8.015, 7.989], [1.13, 1.45, 7.989], [4.385, 8.015, 7.989], [1.602, 10.656, 8.623], [5.102, 4.09, 8.623], [-1.653, 4.09, 8.623], [-5.605, 4.805, 9.0], [-2.35, 11.371, 9.0], [1.15, 4.805, 9.0], [-0.13, 8.273, 9.226], [-6.884, 8.273, 9.226], [6.625, 8.273, 9.226], [-0.375, 10.483, 9.546], [3.125, 3.917, 9.546], [-3.63, 3.917, 9.546], [-0.157, 12.528, 9.634], [3.343, 5.962, 9.634], [-3.412, 5.962, 9.634], [1.375, 6.855, 9.808], [-5.38, 6.855, 9.808], [8.13, 6.855, 9.808], [-2.111, 7.52, 9.969], [1.389, 0.954, 9.969], [4.644, 7.52, 9.969], [2.675, 8.416, 10.16], [-4.053, 8.416, 10.162], [-0.592, 1.844, 10.206], [2.899, 10.442, 10.241], [-3.883, 10.458, 10.251], [-0.369, 3.873, 10.211], [-7.33, 6.086, 10.566], [6.157, 6.101, 10.566], [-0.599, 6.099, 10.551], [-1.882, 9.571, 10.862], [1.621, 2.955, 10.752], [4.876, 9.56, 10.802], [0.902, 10.37, 11.19], [4.455, 3.726, 11.141], [-2.305, 3.869, 11.151], [-5.154, 6.431, 11.876], [8.384, 6.277, 11.782], [1.548, 6.49, 11.858], [-2.332, 7.23, 12.215], [-9.056, 7.218, 12.155], [4.423, 7.228, 12.238], [3.143, 10.66, 12.376], [-3.664, 10.734, 12.454], [-0.088, 4.115, 12.336], [-7.106, 6.272, 12.703], [6.386, 6.368, 12.718], [-0.382, 6.323, 12.647], [-0.204, 8.365, 12.969], [-6.944, 8.328, 13.106], [6.616, 8.431, 12.685], [-2.2, 9.294, 12.995], [1.367, 2.667, 12.929], [4.664, 9.263, 13.038], [1.184, 9.884, 13.161], [4.625, 3.381, 13.195], [-1.994, 3.353, 13.131], [-0.922, 10.792, 13.616], [2.644, 4.271, 13.064], [-3.958, 4.242, 13.521], [-3.795, 6.359, 13.485], [9.656, 6.303, 13.355], [2.872, 6.288, 13.424], [2.68, 8.492, 13.619], [-4.156, 8.496, 13.688], [-0.48, 1.914, 13.702], [1.356, 11.916, 13.931], [4.762, 5.374, 14.047], [-1.704, 5.327, 13.943], [-5.868, 5.802, 14.309], [7.736, 6.478, 14.174], [0.897, 6.006, 14.462], [12.998, 8.722, 15.702], [9.659, 6.519, 16.151], [16.43, 10.852, 15.935], [11.254, 10.913, 15.726], [7.849, 8.722, 15.959], [14.692, 13.087, 15.812], [9.63, 13.096, 15.884], [6.117, 10.802, 15.59], [2.89, 8.682, 15.553], [7.893, 15.174, 15.949], [4.47, 13.111, 15.908], [1.18, 10.926, 15.865], [13.886, 10.882, 15.86], [10.4, 8.734, 15.554], [7.183, 6.472, 15.955], [12.16, 13.08, 15.992], [8.54, 10.963, 15.806], [5.361, 8.679, 15.942], [10.394, 15.328, 15.99], [6.98, 13.021, 15.995], [3.63, 10.89, 15.916], [8.672, 17.374, 15.715], [5.415, 15.249, 15.694], [1.843, 13.136, 15.936], [14.712, 9.786, 17.816], [11.329, 7.653, 17.856], [8.028, 5.39, 17.887], [12.99, 11.971, 17.879], [9.613, 9.811, 17.766], [6.262, 7.615, 17.894], [11.24, 14.183, 17.895], [7.899, 11.97, 17.899], [4.536, 9.795, 17.854], [9.499, 16.365, 17.871], [6.144, 14.173, 17.87], [2.821, 11.996, 17.87], [12.16, 9.806, 17.804], [8.783, 7.634, 17.946], [15.522, 11.984, 17.877], [10.436, 11.976, 17.867], [7.064, 9.819, 17.901], [13.738, 14.167, 17.87], [8.712, 14.157, 17.933], [5.355, 11.973, 17.871], [2.054, 9.791, 17.874], [6.998, 16.338, 17.9], [3.603, 14.2, 17.837], [0.314, 11.967, 17.943], [13.024, 8.703, 19.871], [9.687, 6.514, 19.871], [16.36, 10.891, 19.871], [11.294, 10.891, 19.871], [7.958, 8.703, 19.871], [14.63, 13.08, 19.871], [9.565, 13.08, 19.871], [6.228, 10.891, 19.871], [2.892, 8.703, 19.871], [7.835, 15.268, 19.871], [4.499, 13.08, 19.871], [1.162, 10.891, 19.871], [13.827, 10.891, 19.871], [10.491, 8.703, 19.871], [7.154, 6.514, 19.871], [12.098, 13.08, 19.871], [8.761, 10.891, 19.871], [5.425, 8.703, 19.871], [10.368, 15.268, 19.871], [7.032, 13.08, 19.871], [3.695, 10.891, 19.871], [8.639, 17.457, 19.871], [5.302, 15.268, 19.871], [1.966, 13.08, 19.871], [14.692, 9.797, 21.863], [11.355, 7.608, 21.863], [8.019, 5.42, 21.863], [12.962, 11.985, 21.863], [9.626, 9.797, 21.863], [6.29, 7.608, 21.863], [11.233, 14.174, 21.863], [7.896, 11.985, 21.863], [4.56, 9.797, 21.863], [9.503, 16.363, 21.863], [6.167, 14.174, 21.863], [2.83, 11.985, 21.863], [12.159, 9.797, 21.863], [8.822, 7.608, 21.863], [15.495, 11.985, 21.863], [10.429, 11.985, 21.863], [7.093, 9.797, 21.863], [13.766, 14.174, 21.863], [8.7, 14.174, 21.863], [5.363, 11.985, 21.863], [2.027, 9.797, 21.863], [6.97, 16.363, 21.863], [3.634, 14.174, 21.863], [0.298, 11.985, 21.863]]}, "structure_relaxed_by_DFT": {"cell_angstrom": [[10.009, 6.566, 0.0], [-10.254, 6.566, 0.0], [0.0, 0.0, 27.363]], "elements": ["O", "O", "O", "O", "O", "O", "O", "O", "O", "Zr", "Zr", "Zr", "O", "O", "O", "Zr", "Zr", "Zr", "Zr", "Zr", "Zr", "O", "O", "O", "Zr", "Zr", "Zr", "O", "O", "O", "O", "O", "O", "O", "O", "O", "O", "O", "O", "O", "O", "O", "O", "O", "O", "Zr", "Zr", "Zr", "O", "O", "O", "Zr", "Zr", "Zr", "Zr", "Zr", "Zr", "O", "O", "O", "Zr", "Zr", "Zr", "O", "O", "O", "O", "O", "O", "O", "O", "O", "O", "O", "O", "O", "O", "O", "O", "O", "O", "Zr", "Zr", "Zr", "O", "O", "O", "Zr", "Zr", "Zr", "Zr", "Zr", "Zr", "O", "O", "O", "Zr", "Zr", "Zr", "O", "O", "O", "O", "O", "O", "O", "O", "O", "Al", "Al", "Al", "Al", "Al", "Al", "Al", "Al", "Al", "Al", "Al", "Al", "Co", "Co", "Co", "Co", "Co", "Co", "Co", "Co", "Co", "Co", "Co", "Co", "Al", "Al", "Al", "Al", "Al", "Al", "Al", "Al", "Al", "Al", "Al", "Al", "Co", "Co", "Co", "Co", "Co", "Co", "Co", "Co", "Co", "Co", "Co", "Co", "Al", "Al", "Al", "Al", "Al", "Al", "Al", "Al", "Al", "Al", "Al", "Al", "Co", "Co", "Co", "Co", "Co", "Co", "Co", "Co", "Co", "Co", "Co", "Co", "Al", "Al", "Al", "Al", "Al", "Al", "Al", "Al", "Al", "Al", "Al", "Al", "Co", "Co", "Co", "Co", "Co", "Co", "Co", "Co", "Co", "Co", "Co", "Co"], "positions_angstrom": [[-1.772, 8.137, 5.5], [1.728, 1.572, 5.5], [4.982, 8.137, 5.5], [1.202, 9.013, 5.938], [-5.552, 9.013, 5.938], [-2.052, 2.448, 5.938], [-0.276, 12.367, 6.017], [3.224, 5.801, 6.017], [-3.531, 5.801, 6.017], [3.211, 8.064, 6.373], [-3.543, 8.064, 6.373], [-0.044, 1.498, 6.373], [3.368, 10.199, 6.358], [-3.386, 10.199, 6.358], [0.113, 3.634, 6.358], [1.355, 10.973, 6.643], [4.855, 4.407, 6.643], [-1.899, 4.407, 6.643], [-5.319, 5.115, 6.913], [-2.064, 11.681, 6.913], [1.436, 5.115, 6.913], [-7.284, 6.0, 6.698], [6.225, 6.0, 6.698], [-0.53, 6.0, 6.698], [-0.401, 8.067, 6.938], [-7.156, 8.067, 6.938], [6.354, 8.067, 6.938], [-0.604, 10.236, 7.44], [2.896, 3.671, 7.44], [-3.859, 3.671, 7.44], [1.6, 7.091, 7.634], [-5.155, 7.091, 7.634], [8.354, 7.091, 7.634], [-2.37, 8.015, 7.989], [1.13, 1.45, 7.989], [4.385, 8.015, 7.989], [1.602, 10.656, 8.623], [5.102, 4.09, 8.623], [-1.653, 4.09, 8.623], [-5.605, 4.805, 9.0], [-2.35, 11.371, 9.0], [1.15, 4.805, 9.0], [-0.13, 8.273, 9.226], [-6.884, 8.273, 9.226], [6.625, 8.273, 9.226], [-0.375, 10.483, 9.546], [3.125, 3.917, 9.546], [-3.63, 3.917, 9.546], [-0.157, 12.528, 9.634], [3.343, 5.962, 9.634], [-3.412, 5.962, 9.634], [1.375, 6.855, 9.808], [-5.38, 6.855, 9.808], [8.13, 6.855, 9.808], [-2.111, 7.52, 9.969], [1.389, 0.954, 9.969], [4.644, 7.52, 9.969], [2.662, 8.419, 10.143], [-4.066, 8.421, 10.14], [-0.594, 1.849, 10.191], [2.907, 10.443, 10.246], [-3.878, 10.459, 10.264], [-0.369, 3.877, 10.211], [-7.343, 6.081, 10.542], [6.14, 6.094, 10.544], [-0.599, 6.093, 10.53], [-1.888, 9.562, 10.836], [1.621, 2.959, 10.739], [4.87, 9.562, 10.759], [0.902, 10.382, 11.165], [4.441, 3.746, 11.129], [-2.308, 3.883, 11.135], [-5.172, 6.423, 11.847], [8.372, 6.262, 11.74], [1.546, 6.466, 11.836], [-2.326, 7.218, 12.178], [-9.06, 7.204, 12.142], [4.407, 7.244, 12.201], [3.148, 10.65, 12.362], [-3.664, 10.712, 12.441], [-0.09, 4.093, 12.321], [-7.11, 6.266, 12.702], [6.373, 6.368, 12.707], [-0.382, 6.306, 12.645], [-0.195, 8.347, 12.94], [-6.941, 8.329, 13.046], [6.621, 8.423, 12.632], [-2.2, 9.263, 13.01], [1.372, 2.66, 12.92], [4.674, 9.256, 13.059], [1.177, 9.864, 13.121], [4.63, 3.371, 13.174], [-1.986, 3.317, 13.102], [-0.927, 10.78, 13.532], [2.627, 4.261, 13.091], [-3.961, 4.224, 13.516], [-3.779, 6.329, 13.455], [9.654, 6.278, 13.32], [2.876, 6.292, 13.405], [2.667, 8.49, 13.623], [-4.186, 8.47, 13.636], [-0.493, 1.895, 13.681], [1.35, 11.874, 13.918], [4.756, 5.388, 14.001], [-1.713, 5.294, 13.903], [-5.864, 5.837, 14.301], [7.75, 6.448, 14.113], [0.871, 6.019, 14.461], [13.002, 8.717, 15.714], [9.685, 6.526, 16.134], [16.433, 10.872, 15.922], [11.255, 10.924, 15.722], [7.845, 8.733, 15.946], [14.704, 13.084, 15.78], [9.625, 13.099, 15.886], [6.132, 10.84, 15.626], [2.914, 8.693, 15.548], [7.91, 15.187, 15.937], [4.502, 13.128, 15.902], [1.194, 10.935, 15.813], [13.869, 10.868, 15.827], [10.401, 8.742, 15.546], [7.212, 6.475, 15.907], [12.168, 13.095, 15.956], [8.563, 10.958, 15.759], [5.383, 8.69, 15.859], [10.4, 15.335, 15.943], [6.989, 13.053, 15.961], [3.634, 10.924, 15.872], [8.678, 17.399, 15.711], [5.411, 15.275, 15.667], [1.875, 13.129, 15.926], [14.712, 9.803, 17.791], [11.345, 7.648, 17.84], [8.035, 5.411, 17.862], [12.997, 11.975, 17.841], [9.616, 9.823, 17.742], [6.266, 7.626, 17.844], [11.248, 14.186, 17.862], [7.91, 11.984, 17.857], [4.544, 9.804, 17.799], [9.512, 16.37, 17.839], [6.156, 14.188, 17.842], [2.841, 12.001, 17.848], [12.148, 9.81, 17.778], [8.8, 7.651, 17.906], [15.527, 11.996, 17.846], [10.439, 11.982, 17.837], [7.064, 9.834, 17.868], [13.75, 14.175, 17.833], [8.724, 14.167, 17.904], [5.372, 11.988, 17.847], [2.059, 9.797, 17.83], [7.004, 16.351, 17.863], [3.618, 14.209, 17.814], [0.328, 11.966, 17.897], [13.029, 8.712, 19.84], [9.693, 6.523, 19.84], [16.366, 10.9, 19.84], [11.3, 10.9, 19.84], [7.963, 8.712, 19.84], [14.636, 13.089, 19.84], [9.57, 13.089, 19.84], [6.234, 10.9, 19.84], [2.897, 8.712, 19.84], [7.841, 15.277, 19.84], [4.504, 13.089, 19.84], [1.168, 10.9, 19.84], [13.833, 10.9, 19.84], [10.496, 8.712, 19.84], [7.16, 6.523, 19.84], [12.103, 13.089, 19.84], [8.767, 10.9, 19.84], [5.43, 8.712, 19.84], [10.374, 15.277, 19.84], [7.037, 13.089, 19.84], [3.701, 10.9, 19.84], [8.644, 17.466, 19.84], [5.308, 15.277, 19.84], [1.971, 13.089, 19.84], [14.698, 9.806, 21.832], [11.361, 7.617, 21.832], [8.025, 5.429, 21.832], [12.968, 11.994, 21.832], [9.632, 9.806, 21.832], [6.295, 7.617, 21.832], [11.238, 14.183, 21.832], [7.902, 11.994, 21.832], [4.566, 9.806, 21.832], [9.509, 16.372, 21.832], [6.172, 14.183, 21.832], [2.836, 11.994, 21.832], [12.164, 9.806, 21.832], [8.828, 7.617, 21.832], [15.501, 11.994, 21.832], [10.435, 11.994, 21.832], [7.098, 9.806, 21.832], [13.771, 14.183, 21.832], [8.705, 14.183, 21.832], [5.369, 11.994, 21.832], [2.033, 9.806, 21.832], [6.976, 16.372, 21.832], [3.64, 14.183, 21.832], [0.303, 11.994, 21.832]]}, "run_times": ["search of a film's placings with PET-MAD (204 atoms): 443 s on 16 vCPUs (AMD EPYC).", "r²SCAN+rVV10 relaxation of a slab, 5 runs (96 to 204 atoms): 49 to 1,295 s each on 16 vCPUs (AMD EPYC, Intel Xeon).", "r²SCAN+rVV10 levels of a slab (204 atoms): 224 s on 16 vCPUs (Intel Xeon)."]}